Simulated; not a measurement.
{"formula": "VCrC", "space_group": "P2_12_12", "property": "electric field gradients and quadrupole couplings", "method": {"name": "r²SCAN", "program": "dft", "known_error": "In our tests on 74 crystals, none a known magnet or with a U, 83 quadrupole couplings lay typically 10% from the measured ones, but small ones can be far off, and in four salts with nearly degenerate d orbitals Fe's Mössbauer splittings were mostly 1.6 to 3 times too large."}, "notes": ["The gradients are for atoms at rest. Vzz is the tensor's principal value of largest size. A coupling is the size of eQVzz/h, for the isotope's tabulated quadrupole moment Q (Stone, IAEA, INDC(NDS)-0833, 2021). A site's number counts its element's sites in the structure's order.", "The remaining notes are on the crystal's structure and ground state.", "r²SCAN puts the magnetic metals Cr, Fe and Co too low in energy beside many of their compounds, so one that has been made can seem unstable, most of all where that element is among its competing phases."], "caution": "Some of these results are doubtful; see the notes after them.", "values": {"sites": {"V": {"Vzz_1e21_V_per_m2": -4.95, "asymmetry": 0.67, "isotope": "51V", "quadrupole_coupling_size_MHz": 6.22, "highest_NQR_line_MHz": 1.27}, "Cr": {"Vzz_1e21_V_per_m2": -3.72, "asymmetry": 0.59, "isotope": "53Cr", "quadrupole_coupling_size_MHz": 13.5, "highest_NQR_line_MHz": 7.12}, "C1": {"Vzz_1e21_V_per_m2": -0.28, "asymmetry": 0.11}, "C2": {"Vzz_1e21_V_per_m2": -0.28, "asymmetry": 0.11}}}, "structure": {"cell": {"a": 4.405, "b": 4.938, "c": 5.65}, "sites": [["V", "4c", 0.2324, 0.1768, 0.1405], ["Cr", "4c", 0.2437, 0.6739, 0.3669], ["C", "2a", 0, 0, 0.8712], ["C", "2b", 0, 0.5, 0.6179]], "relaxed_in": "r²SCAN", "starting_structure": "a calculated one from the Materials Project"}, "ground_state": {"method": "r²SCAN", "program": "dft", "energy_above_hull_meV_per_atom": 128, "magnetic_order": "antiferromagnetic", "kind_of_order_is_decided_in_this_method": false}, "notes_on_the_results": {"notes": ["By Löwdin's projections, V's d orbitals hold 3.86 electrons, and dxy + dx²−y² − (dxz + dyz)/2 − dz² is 0.00, with z along the axis of Vzz. These counts move charge from anions to cations, so they compare only between sites with like neighbours, and to about 0.03 electron. A positive imbalance makes Vzz more positive, but uneven p orbitals, which aren't counted, often outweigh it.", "At Cr, C1 and C2, a coarser mesh of k-points may change the gradient by up to a quarter, or by 0.04 × 10²¹ V/m² where it is small.", "The gradients are those of the magnetic state, whose order, uneven filling of the orbitals or slight distortion can give a site a gradient or an asymmetry that the structure's symmetry forbids. Where it makes a site's atoms differ, the largest is given. Vzz runs from −3.72 to −3.35 at Cr and from −0.28 to −0.25 at C1. An NQR line leaves out the hyperfine field of that order, which would split it.", "The remaining notes are on the crystal's structure and ground state.", "The magnetic order is undecided, since the lowest states are too close to rank with confidence. DFT often gives a metal weak moments that the real one lacks, so this one's may not be real."]}, "run_times": {"this_property": ["r²SCAN single point with electric field gradients, 2 runs (24 atoms, spin-polarised): 3.2 min (441 k-points) and 6.3 min (792 k-points) on 16 vCPUs (AMD EPYC).", "r²SCAN single point (24 atoms, 432 k-points, spin-polarised): 4.0 min on 16 vCPUs (AMD EPYC).", "Together these used 3.6 vCPU-hours."]}}